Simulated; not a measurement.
{"formula": "Tl2DyHoSe4", "space_group": "P2/m", "property": "relaxed structure and formation energy", "method": {"name": "r²SCAN+rVV10", "program": "our DFT code"}, "notes": ["A learned potential took the relaxation's first steps, and DFT finished it. No distortion of lower symmetry was looked for, except any that an order of spins or orbitals brings, so the crystal may be unstable against one.", "The values with spin–orbit coupling rest on a further run, with no atom moved. All the others leave it out. In our tests on six compounds, our DFT code and VASP differed by 0.01 eV per atom on average in the coupling's effect on the formation energy.", "The hull is built from a list of measured and predicted phases of these elements, in the same method. Most of those were relaxed by a learned potential and then loosely by DFT, which in a few left the potential's cell as it was.", "A label such as Tl1 counts that element's sites, in the structure's order.", "Our list of phases has no other structure of this formula, so none was compared.", "Dy and Ho are calculated as trivalent, with their 4f electrons held in the core, so those moments and levels are left out. Their PAW files are pslibrary's, regenerated with an added f projector that was set by agreement with VASP.", "Holding 4f in the core leaves false steps in formation energy from one lanthanide to the next. The energy above the hull mostly cancels these steps. A frozen 4f shell overstates the lanthanides' contraction. In our r²SCAN tests against measured cells, insulators' volumes were typically 2% too large with Pr or Nd and 1 to 2% too small with Dy to Tm, against 0.5% too large with Y, La or Lu.", "The gap in r²SCAN+rVV10 is typically 20 to 30% too narrow, by our tests.", "With spin–orbit coupling a gap in r²SCAN+rVV10 is usually too narrow, so it needn't be nearer the real one than the gap without.", "Its values with spin–orbit coupling are our DFT code's without it, plus the changes that VASP finds in r²SCAN, since our DFT code can't add it with our PAW files that hold 4f electrons in the core."], "structure": {"cell": {"a": 7.132, "b": 4.118, "c": 8.055, "beta": 107.16}, "sites": [["Tl", "1a", 0, 0, 0], ["Tl", "1e", 0.5, 0.5, 0], ["Dy", "1f", 0, 0.5, 0.5], ["Ho", "1g", 0.5, 0, 0.5], ["Se", "2m", 0.2362, 0, 0.7055], ["Se", "2n", 0.266, 0.5, 0.295]], "relaxed_in": "r²SCAN+rVV10", "before_relaxation": {"source": "a calculated one from the Alexandria database", "space_group": "P2/m", "cell": {"a": 7.235, "b": 4.177, "c": 8.14, "beta": 107.22}, "sites": [["Tl", "1a", 0, 0, 0], ["Tl", "1e", 0.5, 0.5, 0], ["Dy", "1f", 0, 0.5, 0.5], ["Ho", "1g", 0.5, 0, 0.5], ["Se", "2m", 0.2355, 0, 0.7039], ["Se", "2n", 0.2665, 0.5, 0.2965]]}}, "values": {"formation_energy_eV_per_atom": -1.607, "energy_above_hull_meV_per_atom": 0, "band_gap_eV": 1.42, "gap_is_direct": false, "least_direct_gap_eV": 1.5, "density_g_per_cm3": 7.73, "volume_Å3_per_atom": 28.25, "magnetic_order_without_4f_moments": "none", "formation_energy_with_spin_orbit_eV_per_atom": -1.572, "band_gap_with_spin_orbit_eV": 1.31, "least_direct_gap_with_spin_orbit_eV": 1.44, "dimensions_of_bonding": 3, "is_polar": false, "nearest_neighbours_Å": {"Ho–Se": 2.85, "Dy–Se": 2.86, "Tl–Se": 3.28}, "neighbours": {"Tl1": "6 Se at 3.29 Å [TlSe₆ octahedron, angles 77 to 103°]", "Tl2": "6 Se at 3.28 Å [TlSe₆ octahedron, angles 77 to 103°]", "Dy": "6 Se at 2.86 Å [DySe₆ octahedron]", "Ho": "6 Se at 2.85 Å [HoSe₆ octahedron]", "Se1": "1 Ho at 2.85 Å, 2 Dy at 2.86 Å and 3 Tl (2 at 3.28 and 1 at 3.29 Å)", "Se2": "2 Ho at 2.85 Å, 1 Dy at 2.86 Å and 3 Tl (1 at 3.28 and 2 at 3.29 Å)"}, "lowest_mixture_of_other_formulas": [{"formula": "TlDySe2", "space_group": "R-3m", "share_of_atoms": 0.5, "formation_energy_eV_per_atom": -1.608, "structure_is_from": "the Materials Project"}, {"formula": "TlHoSe2", "space_group": "R-3m", "share_of_atoms": 0.5, "formation_energy_eV_per_atom": -1.606, "structure_is_from": "the Materials Project"}], "energy_above_that_mixture_meV_per_atom": 0}, "notes_on_the_results": {"notes": ["Through its 6 Se, Tl1 shares edges with 6 Tl, 4 Dy and 2 Ho, and corners with 6 Ho. Through its 6 Se, Tl2 shares edges with 6 Tl, 2 Dy and 4 Ho, and corners with 6 Dy. Through its 6 Se, Dy shares edges with 6 Tl, 2 Dy and 4 Ho, and corners with 6 Tl. Through its 6 Se, Ho shares edges with 6 Tl, 4 Dy and 2 Ho, and corners with 6 Tl.", "The formation energy is relative to hcp Tl, hcp Dy (taken without spin, though weak 5d moments would lower that metal by about 20 meV per atom in r²SCAN with 4f frozen), hcp Ho (taken without spin, though weak 5d moments would lower that metal by about 20 meV per atom in r²SCAN with 4f frozen) and trigonal Se.", "No moments survive from a start with parallel spins.", "The band gap is indirect, from the zone-boundary point k = (0, 0, 0.5) to a point near k = (0.44, 0.44, −0.51). The least direct gap lies at the zone-boundary point k = (0, 0, 0.5). Here k is in the reciprocal axes of the conventional cell.", "In VASP's r²SCAN, the gap with spin–orbit coupling is 1.37 eV, against 1.47 eV without it. Its band edges weren't searched for again with spin–orbit coupling, so its gap with that may be too wide."], "on_the_method": {"known_error": "On compounds with a large volume per atom in our tests, it missed measured formation enthalpies by 0.06 eV per atom and volumes by 1.7% on average. Its competing phases and elements may have used any of our builds. Put on one zero, their energies agreed within 0.13 meV per atom in nine of ten, but about one magnetic run in fifty ended in another state."}}, "run_times": {"relaxation_and_ground_state": ["The learned potential PET-OMat, first guess at the structure, which DFT may not use (8 atoms): 10 s on 4 vCPUs (AMD EPYC).", "Our DFT code, r²SCAN+rVV10 single point (8 atoms, 48 k-points, spin-polarised): 37 s on 4 vCPUs (Intel Xeon).", "Our DFT code, r²SCAN+rVV10 relaxation (8 atoms, 48 k-points, 5 steps): 27 s on 4 vCPUs (Intel Xeon).", "Our DFT code, r²SCAN+rVV10 relaxation (8 atoms, 168 k-points, 4 steps): 23 s on 16 vCPUs (Intel Xeon).", "Our DFT code, r²SCAN+rVV10 single point with band energies (8 atoms, 48 k-points, bands at 110 k-points): 14 s on 16 vCPUs (Intel Xeon).", "Our DFT code, r²SCAN+rVV10 single point with band energies, 2 runs (8 atoms, 48 k-points): 19 s (bands at 61 k-points) and 23 s (bands at 34 k-points) on 4 vCPUs (Intel Xeon)."]}}